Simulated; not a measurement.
{"formula": "Zn2P2S6", "space_group": "C2/m", "property": "relaxed structure and ground state", "method": {"name": "vdW-DF3-opt2", "program": "VASP 6.6.1", "in_general": "The crystal is relaxed with density functional theory in VASP, a plane-wave PAW code, using vdW-DF3-opt2, a nonlocal van der Waals functional, with spin. DFT starts from a learned potential's guess (PET-MAD or PET-OMat) where that lies near the starting structure, and from the starting structure too where the guess goes far. A few collinear magnetic orders are tried wherever a moment survives, and the relaxation keeps the starting symmetry unless such an order lowers it. All this is at 0 K, for perfectly ordered crystals, without zero-point energy, spin–orbit coupling or a Hubbard U. VASP gives the energies, forces and stresses, and our own optimiser moves the atoms and the cell, with the stress corrected for the finite cutoff."}, "notes": ["Its formula, as written here, counts as 2 formula units."], "values": {"volume_Å3_per_atom": 19.67, "density_g_per_cm3": 3.25, "formation_energy_eV_per_atom": -0.449, "band_gap_eV": 1.9, "least_direct_gap_eV": 2.32, "magnetic_order": "none"}, "structure": {"cell": {"a": 5.957, "b": 10.316, "c": 6.699, "beta": 107.13}, "sites": [["Zn", "4g", 0, 0.1677, 0], ["P", "4i", 0.4425, 0, 0.8273], ["S", "4i", 0.2496, 0, 0.2503], ["S", "8j", 0.2498, 0.3335, 0.2523]], "relaxed_in": "vdW-DF3-opt2", "starting_structure": "a calculated one from the Materials Project", "before_relaxation": {"space_group": "C2/m", "cell": {"a": 6.011, "b": 10.41, "c": 7.493, "beta": 105.37}, "sites": [["Zn", "4g", 0, 0.167, 0], ["P", "4i", 0.4493, 0, 0.847], ["S", "4i", 0.245, 0, 0.2236], ["S", "8j", 0.2384, 0.3355, 0.2238]]}}, "notes_on_the_results": {"notes": ["Relaxed Zn₂P₂S₆ (its formula unit is taken as ZnPS₃): space group C2/m, 10 atoms in the primitive cell, 19.67 Å³ per atom, 3.25 g/cm³", "Neighbours: Zn has 6 S (2 at 2.55 and 4 at 2.56 Å) [ZnS₆ octahedron, angles 84 to 96°]. P has 3 S at 2.05 Å and 1 P at 2.21 Å. S1 has 1 P at 2.05 Å and 2 Zn at 2.56 Å. S2 has 1 P at 2.05 Å and 2 Zn at 2.55 and 2.56 Å. The shortest Zn–Zn distance is 3.43 Å.", "The strongest bonds, judged by their lengths, form layers, and the shortest contact between those is P–S at 3.69 Å.", "Formation energy: −0.449 eV per atom, from hcp Zn (space group P6_3/mmc), black P (space group Cmce; measured enthalpies usually start from red P or else from white P, which lies higher) and orthorhombic S₈ (space group Fddd).", "Magnetism: no moments survive from a start with parallel spins.", "Band gap (vdW-DF3-opt2): 1.90 eV, indirect, from a point near k = (0.32, 0.98, −0.38) to Γ. The least direct gap is 2.32 eV, at a point near k = (0.28, 1, −0.31). Here k is in the reciprocal axes of the conventional cell."]}, "run_times": {"this_calculation": ["VASP, vdW-DF3-opt2 single point (10 atoms, 3×3×3 k-mesh, spin-polarised, light settings): 36 s on 16 vCPUs (Intel Xeon).", "The learned potential PET-OMat, finite-difference Hessian to precondition DFT's relaxation, 2 runs (10 atoms): 9 s each on 4 vCPUs (AMD EPYC).", "VASP, vdW-DF3-opt2 relaxation, 2 runs (10 atoms): 2.5 min (3×3×3 k-mesh, 6 steps) and 2.9 min (100 k-points, 3 steps) on 16 vCPUs (Intel Xeon).", "VASP, vdW-DF3-opt2 single point with band energies (10 atoms, 48 k-points, bands at 210 k-points): 3.0 min on 16 vCPUs (AMD EPYC).", "Together these used 2.4 vCPU-hours."]}}